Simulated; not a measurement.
{"formula": "Mn3SnO8", "space_group": "R-3m", "property": "relaxed structure and formation energy", "method": {"name": "r²SCAN+U (U = 1.7 eV on Mn)", "program": "dft", "known_error": "On oxides and halides with a U in our tests, it missed measured formation enthalpies by 0.03 eV per atom and volumes by 1% on average. Its competing phases and elements may have used any of our builds. Put on one zero, their energies agreed within 0.13 meV per atom in nine of ten, but about one magnetic run in fifty ended in another state."}, "notes": ["A learned potential took the relaxation's first steps, and DFT finished it. No distortion of lower symmetry was looked for, except any that an order of spins or orbitals brings, so the crystal may be unstable against one.", "The values with spin–orbit coupling rest on a further run, with no atom moved and the spins started along c. All the others leave it out.", "The hull is built from a list of measured and predicted phases of these elements, in the same method. Most of those were relaxed by a learned potential and then loosely by DFT, which in a few left the potential's cell as it was.", "The energies of the metals with a U, and of O₂, F₂ and Cl₂, each have a shift that is fitted to measured formation enthalpies.", "A label such as O1 counts that element's sites, in the structure's order.", "The formation energy is relative to Mn's fitted energy, grey Sn and O₂'s fitted energy.", "The relaxed crystal is itself among the listed phases, one from the Materials Project.", "Its gap is called direct or indirect in the zone of the magnetic cell, which is twice as large as the crystal's primitive cell and folds its bands.", "In our tests on oxides, the gap in r²SCAN with a U missed measured ones by 0.5 eV on average, and was about as often too wide as too narrow.", "r²SCAN+U can choose the wrong magnetic order, or give one to a crystal that really has none."], "structure": {"cell": {"a": 5.705, "c": 15.181}, "sites": [["Mn", "9d", 0.5, 0, 0.5], ["Sn", "3a", 0, 0, 0], ["O", "6c", 0, 0, 0.2305], ["O", "18h", 0.1519, 0.8481, 0.0953]], "relaxed_in": "r²SCAN+U (U = 1.7 eV on Mn)", "before_relaxation": {"source": "a calculated one from the Alexandria database", "space_group": "R-3m", "cell": {"a": 5.832, "c": 15.405}, "sites": [["Mn", "9d", 0.5, 0, 0.5], ["Sn", "3a", 0, 0, 0], ["O", "6c", 0, 0, 0.2302], ["O", "18h", 0.1515, 0.8485, 0.095]]}}, "values": {"formation_energy_eV_per_atom": -1.729, "energy_above_hull_meV_per_atom": 143, "band_gap_eV": 2.39, "gap_is_direct": false, "least_direct_gap_eV": 2.41, "density_g_per_cm3": 4.79, "volume_Å3_per_atom": 11.89, "magnetic_order": "antiferromagnetic", "kind_of_order_is_decided_in_this_method": true, "net_moment_μB_per_formula_unit": 0.0, "formation_energy_with_spin_orbit_eV_per_atom": -1.728, "band_gap_with_spin_orbit_eV": 2.39, "dimensions_of_bonding": 3, "is_polar": false, "nearest_neighbours_Å": {"Mn–O": 1.91, "Sn–O": 2.08}, "neighbours": {"Mn": "6 O at 1.91 Å [MnO₆ octahedron, angles 83 to 97°]", "Sn": "6 O at 2.08 Å [SnO₆ octahedron, angles 77 to 103°]", "O1": "3 Mn at 1.91 Å", "O2": "2 Mn at 1.91 Å and 1 Sn at 2.08 Å"}, "shortest_distances_of_other_pairs_Å": {"Mn–Mn": 2.85, "Mn–Sn": 3.02}, "lowest_mixture_of_other_formulas": [{"formula": "MnO2", "space_group": "P4_2/mnm", "share_of_atoms": 0.5, "formation_energy_eV_per_atom": -1.836, "structure_is_from": "the Materials Project"}, {"formula": "MnSnO4", "space_group": "Pbcn", "share_of_atoms": 0.5, "formation_energy_eV_per_atom": -1.909, "structure_is_from": "our own calculations"}], "energy_above_that_mixture_meV_per_atom": 143}, "notes_on_the_results": {"notes": ["Through its 6 O, Mn shares edges with 4 Mn and 2 Sn. Through its 6 O, Sn shares edges with 6 Mn.", "Another structure of this formula, one from the Materials Project in space group P6_3mc, lies 78 meV per atom below the crystal. That structure has a formation energy of −1.807 eV per atom and 11.0 Å³ per atom, and is listed with 24 atoms in its primitive cell. On its own mesh of k-points, that structure's gap is 2.1 eV in r²SCAN+U (a full calculation may find another magnetic order, and a gap that differs by about 1 eV).", "Occupations of the d shells' natural orbitals, out of 1 for each spin, with U = 1.7 eV on Mn: Mn, majority 0.99 × 3, 0.52, 0.50 and minority 0.33, 0.32, 0.13, 0.10, 0.09."]}, "run_times": {"relaxation_and_ground_state": ["The learned potential PET-OMat, first guess at the structure, which DFT may not use (12 atoms): 8 s on 4 vCPUs (AMD EPYC).", "r²SCAN+U single point, 11 runs: from 6 s (12 atoms, 4×4×4 k-mesh, light settings) to 34 s (24 atoms, 32 k-points, spin-polarised, light settings) on 4 vCPUs, summing to 3.7 min.", "r²SCAN+U single point (24 atoms, 200 k-points, spin-polarised): 12 s on 16 vCPUs (Intel Xeon).", "r²SCAN+U relaxation (12 atoms, 4×4×4 k-mesh, spin-polarised, 6 steps): 10 s on 4 vCPUs (AMD EPYC).", "r²SCAN+U single point with band energies, 2 runs (24 atoms, 200 k-points, spin-polarised): 11 s (bands at 43 k-points) and 34 s (bands at 46 k-points) on 16 vCPUs.", "r²SCAN+U single point with band energies (24 atoms, 25 k-points, bands at 10 k-points, spin-polarised): 18 s on 4 vCPUs (Intel Xeon).", "r²SCAN+U+SOC single point with band energies (24 atoms, 25 k-points, bands at 10 k-points): 39 s on 16 vCPUs (Intel Xeon).", "Together these used 43 vCPU-minutes."]}}